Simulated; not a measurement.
{"formula": "SbSe2", "space_group": "C2/m", "property": "lattice thermal conductivity", "of": {"temperature_K": 300}, "method": {"name": "the phonons' Boltzmann equation with three-phonon, four-phonon and isotope scattering, and wave-like tunnelling between branches, on forces from r²SCAN+rVV10", "program": "The DFT code, phono3py 4.13 and FourPhonon 1.3, with our own scripts for the force constants", "known_error": "In our test of r²SCAN+rVV10 near 300 K on 14 crystals of layers or chains, and none of molecules, it was typically a factor of 1.4 from the measured value, and mostly too high."}, "notes": ["The conductivity is a mean over directions, for the perfect lattice as it is at 0 K, whether or not that survives to this temperature.", "The force constants were fitted to the forces in 244 randomly displaced supercells, with Born charges found by perturbation theory with r²SCAN.", "Across weak bonds the value is the least sure: in three layered crystals, other random supercells moved it by 11 to 24%, and the ratio of the best direction to the worst by up to 37%.", "The strongest bonds set the cubic forces' share, which says little of a loosely held atom.", "The carriers' medians are weighted by the heat that each mode carries, and that of the free path needn't be the product of the other two. These medians follow whichever modes still carry the heat, so more scattering can raise them.", "The carriers' speed along a direction is only its part that way, and the figures that name no direction are of the mean.", "Branches are counted from the lowest at each wavevector.", "The phonons' mesh has 2,142 wavevectors, and a listed mode's share of the heat is that of all its equivalent wavevectors together. The modes nearest Γ also stand for the longer waves that the mesh misses, so their shares, and those of the lowest frequencies, depend on the mesh.", "Tunnelling between branches is in the conductivity, and is left out of the shares of the heat and of the medians.", "The grains' walls are taken to scatter every phonon. The values by axis within one grain have the bulk crystal's tunnelling.", "An element's sites are numbered in the order in which the structure lists them.", "Wavevectors q are in the reciprocal axes of the conventional cell.", "The values leave out spin–orbit coupling.", "The remaining notes are on the crystal's structure and ground state.", "Without spin–orbit coupling, a narrow gap in r²SCAN+rVV10 of a compound of Sb, Te, Hg or Tl can be too wide as well as too narrow."], "caution": "Some of these results are doubtful; see the notes after them.", "values": {"conductivity_W_per_m_K": 1.8, "conductivity_by_axis_W_per_m_K": {"a": 0.89, "b": 2.9, "c": 1.1}, "principal_conductivities_W_per_m_K": [0.64, 1.7, 2.9], "isotopically_pure_conductivity_W_per_m_K": 1.8, "conductivity_in_100_nm_grains_W_per_m_K": 1.4, "conductivity_by_axis_within_one_100_nm_grain_W_per_m_K": {"a": 0.65, "b": 2.5, "c": 0.83}, "frequency_below_which_heat_is_carried_in_100_nm_grains_cm-1": {"50%": 40, "90%": 107}, "percent_of_heat_by_the_lowest_three_branches_in_100_nm_grains": 67, "lattice_thermal_diffusivity_mm2_per_s": 1.2, "isochoric_heat_capacity_MJ_per_m3_K": 1.41, "heat_carriers": {"median_free_path_nm": 14, "median_speed_km_per_s": 1.6, "median_lifetime_ps": 8.8, "percent_of_heat_capacity_that_carries_half_the_heat": 3.0}, "heat_carriers_along_the_best_direction": {"median_speed_km_per_s": 1.5, "median_lifetime_ps": 6.8, "percent_of_heat_capacity_that_carries_half_the_heat": 3.2}, "heat_carriers_along_the_worst_direction": {"median_speed_km_per_s": 1.0, "median_lifetime_ps": 17, "percent_of_heat_capacity_that_carries_half_the_heat": 0.31}, "frequency_below_which_heat_is_carried_cm-1": {"50%": 36, "90%": 97}, "percent_of_heat_by_frequency_cm-1": {"0 to 20": 21, "20 to 40": 36, "40 to 60": 20, "60 to 80": 9, "80 to 100": 4, "100 to 120": 4, "120 to 140": 2, "over 140": 3}, "percent_of_heat_by_branch": {"1": 23, "2": 25, "3": 25, "4": 6, "5": 5, "6": 2, "7 to 18": 14}, "modes_that_carry_the_most_heat": [{"branch": 3, "at": "q = (1/7, 0, 0)", "equivalent_wavevectors": 2, "frequency_cm-1": 14, "speed_km_per_s": 3.3, "lifetime_ps": 65, "percent_of_heat": 1.7}, {"branch": 3, "at": "q = (0, 0, 1/9)", "equivalent_wavevectors": 2, "frequency_cm-1": 17, "speed_km_per_s": 3.5, "lifetime_ps": 47, "percent_of_heat": 1.6}, {"branch": 3, "at": "q = (1/7, 0, −1/9)", "equivalent_wavevectors": 2, "frequency_cm-1": 12, "speed_km_per_s": 2.2, "lifetime_ps": 120, "percent_of_heat": 1.5}, {"branch": 2, "at": "q = (1/7, 0, 0)", "equivalent_wavevectors": 2, "frequency_cm-1": 8, "speed_km_per_s": 1.8, "lifetime_ps": 140, "percent_of_heat": 1.1}, {"branch": 2, "at": "q = (0, 1/17, 0)", "equivalent_wavevectors": 2, "frequency_cm-1": 10, "speed_km_per_s": 2.1, "lifetime_ps": 79, "percent_of_heat": 1.0}, {"branch": 1, "at": "q = (1/7, 0, 0)", "equivalent_wavevectors": 2, "frequency_cm-1": 8, "speed_km_per_s": 1.8, "lifetime_ps": 110, "percent_of_heat": 0.9}, {"branch": 2, "at": "q = (0, 1/17, 1/9)", "equivalent_wavevectors": 4, "frequency_cm-1": 14, "speed_km_per_s": 2.1, "lifetime_ps": 41, "percent_of_heat": 0.8}, {"branch": 3, "at": "q = (1/7, 1/17, 0)", "equivalent_wavevectors": 4, "frequency_cm-1": 22, "speed_km_per_s": 3.3, "lifetime_ps": 15, "percent_of_heat": 0.8}], "heat_capacity_weighted_anharmonic_linewidth_percent_of_frequency": 5.4, "cubic_forces_at_classical_thermal_displacements_percent_of_harmonic": 18, "four_phonon_percent_of_heat_carrying_phonons_scattering": 11, "tunnelling_percent_of_conductivity": 9}, "structure": {"cell": {"a": 11.287, "b": 4.031, "c": 7.951, "beta": 109.73}, "sites": [["Sb", "4i", 0.1056, 0, 0.3264], ["Se", "4i", 0.3463, 0, 0.3961], ["Se", "4i", 0.389, 0, 0.927]], "relaxed_in": "r²SCAN+rVV10", "starting_structure": "a calculated one from the Alexandria database"}, "ground_state": {"method": "r²SCAN+rVV10", "program": "dft", "energy_above_hull_meV_per_atom": 10, "magnetic_order": "none"}, "notes_on_the_results": {"notes": ["The direction of the lowest principal value lies 29° from a.", "The conductivity would be 13% higher without four-phonon scattering, and 4% lower in the relaxation-time approximation.", "Our own correction for the longest sound waves, which phono3py's mesh samples poorly, gives 6% of the conductivity.", "Tunnelling isn't calculated again for the mean values without four-phonon scattering, with one isotope of each element and in grains, but is held at 0.16 W/(m K).", "By the fitted force constants, the lowest optical mode at Γ is 45 cm⁻¹, moving the atoms mostly along b, with 56% of its kinetic energy on Sb and 44% on Se (24% on Se2 and 19% on Se1); and the lowest mode of the waves that double the cell, at the zone-boundary point q = (1, 0, 0), is 19 cm⁻¹, with 63% of its kinetic energy on Se (46% on Se2 and 17% on Se1) and 37% on Sb. Under 40 cm⁻¹ the fit can be off by tens of cm⁻¹, and can hide a weak instability.", "At 300 K its phonons are strongly damped. Heat then also shifts their frequencies, which is left out, and can change the value by a third or more.", "A separate calculation of its harmonic spectrum, by frozen waves, found no imaginary mode at its own wavevectors.", "The remaining notes are on the crystal's structure and ground state.", "The crystal lies 10 meV per atom above another structure of this formula, one built by analogy with a form of BiSe₂, in space group C2/m too but with its atoms arranged differently."]}, "run_times": {"this_property": ["Drawing of randomly displaced supercells: 2 s on 4 vCPUs (AMD EPYC).", "r²SCAN+rVV10 single point, 136 runs: from 11 s (18 atoms, 2×2×2 k-mesh) to 27 s (30 atoms, 6 k-points) on 4 vCPUs (AMD EPYC), summing to 42 min.", "r²SCAN+rVV10 single point, 112 runs: from 6 s (30 atoms, 8 k-points) to 25 s (30 atoms, 24 k-points) on 16 vCPUs (AMD EPYC), summing to 19 min.", "r²SCAN DFPT permittivity and Born charges with their ground state (6 atoms, 144 k-points, 450-point k-mesh for the density and further k-points of its own for the field's response): 72 s on 16 vCPUs (AMD EPYC).", "phono3py and FourPhonon, phonon Boltzmann transport with three-phonon scattering and randomly sampled four-phonon processes, after a fit of force constants to given forces (6 atoms, 2,142 three-phonon q-points): 6.2 min on 16 vCPUs (AMD EPYC).", "Together these used 9.7 vCPU-hours."]}}